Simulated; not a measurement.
{"series": "Wurtzites with 2 Hf on cation sites and 2 C on anion sites, in a cell of 48 formula units, stress-free", "what_changes": "the host", "about": "These values are gathered from the members' own records, and the series may have further members that aren't given here. A pair of members is compared in the methods that have both. The methods disagree on it if two put it in opposite orders, each by more than any stated margin, and it's otherwise too close to tell if one is within that margin. Signs are counted likewise. A percentage is null where the mean size is within the margin. Agreement between methods doesn't show that they're right.", "quantities": [{"quantity": "the rock salt phase's energy over the wurtzite phase's, in meV per formula unit", "methods_and_checks": ["DFT, from structures that the learned potential PET-MAD proposed. Each semilocal functional has its own relaxations, and any other method is a single point on those of r²SCAN+rVV10. Rock salt's cations are always quasi-random. The nearest checks against measurements follow, for r²SCAN+rVV10. The dopant's share past which rock salt is lower than wurtzite, against where it first appears in films: 33% off on 4 values (mark 25%). This missed our marks. It's 49% against 35 to 40% in AlScN, 37% against 58% in ZnMgO, and 19% against 30% in AlCrN."], "members": [{"member": "AlN", "r²SCAN+rVV10": 301.9, "r²SCAN": 343.5, "PBEsol": 207.2, "LDA": 194.9, "HSE06": 293.2}, {"member": "Al0.75Sc0.25N", "r²SCAN+rVV10": 156.9, "r²SCAN": 201.6, "PBEsol": 73.4, "LDA": 54.2, "HSE06": 160.9}, {"member": "Al0.67Sc0.33N", "r²SCAN+rVV10": 100.6, "r²SCAN": 145.8, "PBEsol": 26.5, "LDA": 6.1, "HSE06": 109.2}], "agreement": {"margin": 2.0, "all methods": {"on_each_member's_sign": {"agree": 3, "disagree": 0}, "on_each_pair's_order": {"agree": 3, "disagree": 0}}, "r²SCAN against r²SCAN+rVV10": {"on_each_member's_sign": {"agree": 3, "disagree": 0}, "on_each_pair's_order": {"agree": 3, "disagree": 0}, "mean_difference": 43.8, "mean_absolute_difference_as_percent_of_the_mean_size": 23.5, "mean_absolute_difference_in_changes_between_members_as_percent_of_their_mean_size": 1.8}, "PBEsol against r²SCAN+rVV10": {"on_each_member's_sign": {"agree": 3, "disagree": 0}, "on_each_pair's_order": {"agree": 3, "disagree": 0}, "mean_difference": -84.1, "mean_absolute_difference_as_percent_of_the_mean_size": 45.1, "mean_absolute_difference_in_changes_between_members_as_percent_of_their_mean_size": 10.2}, "LDA against r²SCAN+rVV10": {"on_each_member's_sign": {"agree": 3, "disagree": 0}, "on_each_pair's_order": {"agree": 3, "disagree": 0}, "mean_difference": -101.0, "mean_absolute_difference_as_percent_of_the_mean_size": 54.4, "mean_absolute_difference_in_changes_between_members_as_percent_of_their_mean_size": 6.2}, "HSE06 against r²SCAN+rVV10": {"on_each_member's_sign": {"agree": 3, "disagree": 0}, "on_each_pair's_order": {"agree": 3, "disagree": 0}, "mean_difference": 1.3, "mean_absolute_difference_as_percent_of_the_mean_size": 3.8, "mean_absolute_difference_in_changes_between_members_as_percent_of_their_mean_size": 8.6}}}, {"quantity": "the wurtzite phase's gap, in eV", "methods_and_checks": ["DFT, from structures that the learned potential PET-MAD proposed. Each semilocal functional has its own relaxations, and any other method is a single point on those of r²SCAN+rVV10. The gap counts a defect's level. The nearest checks against measurements follow. The HSE06 gap, against AlScN, AlBN, AlYN and ZnMgO films: 12% off on 13 values (mark 10%); the changes are 39% off; 7 of 8 go the right way. This missed our marks."], "members": [{"member": "AlN", "r²SCAN+rVV10": 4.03, "r²SCAN": 4.05, "PBEsol": 3.51, "LDA": 3.5, "HSE06": 4.78}, {"member": "Al0.75Sc0.25N", "r²SCAN+rVV10": 3.08, "r²SCAN": 3.11, "PBEsol": 2.67, "LDA": 2.62, "HSE06": 3.87}, {"member": "Al0.67Sc0.33N", "r²SCAN+rVV10": 2.61, "r²SCAN": 2.64, "PBEsol": 2.19, "LDA": 2.1, "HSE06": 3.34}], "agreement": {"margin": 0.03, "all methods": {"on_each_member's_sign": {"agree": 3, "disagree": 0}, "on_each_pair's_order": {"agree": 3, "disagree": 0}}, "r²SCAN against r²SCAN+rVV10": {"on_each_member's_sign": {"agree": 3, "disagree": 0}, "on_each_pair's_order": {"agree": 3, "disagree": 0}, "mean_difference": 0.0267, "mean_absolute_difference_as_percent_of_the_mean_size": 0.8, "mean_absolute_difference_in_changes_between_members_as_percent_of_their_mean_size": 0.7}, "PBEsol against r²SCAN+rVV10": {"on_each_member's_sign": {"agree": 3, "disagree": 0}, "on_each_pair's_order": {"agree": 3, "disagree": 0}, "mean_difference": -0.45, "mean_absolute_difference_as_percent_of_the_mean_size": 13.9, "mean_absolute_difference_in_changes_between_members_as_percent_of_their_mean_size": 7.7}, "LDA against r²SCAN+rVV10": {"on_each_member's_sign": {"agree": 3, "disagree": 0}, "on_each_pair's_order": {"agree": 3, "disagree": 0}, "mean_difference": -0.5, "mean_absolute_difference_as_percent_of_the_mean_size": 15.4, "mean_absolute_difference_in_changes_between_members_as_percent_of_their_mean_size": 4.9}, "HSE06 against r²SCAN+rVV10": {"on_each_member's_sign": {"agree": 3, "disagree": 0}, "on_each_pair's_order": {"agree": 3, "disagree": 0}, "mean_difference": 0.757, "mean_absolute_difference_as_percent_of_the_mean_size": 23.4, "mean_absolute_difference_in_changes_between_members_as_percent_of_their_mean_size": 4.2}}}, {"quantity": "the barrier to uniform reversal by the layered hexagonal structure, in meV per formula unit", "methods_and_checks": ["DFT, from structures that the learned potential PET-MAD proposed. Each semilocal functional has its own relaxations, and any other method is a single point on those of r²SCAN+rVV10. A barrier is its top over the starting state, so it leaves out the larger climb from any lower structure on the way. Barriers have no measured values. The nearest checks against measurements follow, for r²SCAN+rVV10. The steepest slope of a uniform reversal's energy against its polarisation, in stress-free cells, against alloy films' coercive fields: 4.0 times as large on 9 values (mark 50%). This missed our marks. In clamped AlScN it's 6 times. Films switch by nuclei and moving walls. That slope's relative changes, against those of coercive fields: the changes are 39% off; 12 of 14 go the right way. This met our marks."], "members": [{"member": "AlN", "r²SCAN+rVV10": 205.2, "r²SCAN": 213.7, "PBEsol": 172.6, "LDA": 172.0, "HSE06": 203.1}, {"member": "Al0.75Sc0.25N", "r²SCAN+rVV10": 105.8, "r²SCAN": 115.1, "PBEsol": 72.9, "LDA": 67.9, "HSE06": 102.8}, {"member": "Al0.67Sc0.33N", "r²SCAN+rVV10": 75.5, "r²SCAN": 84.8, "PBEsol": 45.4, "LDA": 39.5, "HSE06": 74.3}], "agreement": {"margin": 2.0, "all methods": {"on_each_member's_sign": {"agree": 3, "disagree": 0}, "on_each_pair's_order": {"agree": 3, "disagree": 0}}, "r²SCAN against r²SCAN+rVV10": {"on_each_member's_sign": {"agree": 3, "disagree": 0}, "on_each_pair's_order": {"agree": 3, "disagree": 0}, "mean_difference": 9.03, "mean_absolute_difference_as_percent_of_the_mean_size": 7.0, "mean_absolute_difference_in_changes_between_members_as_percent_of_their_mean_size": 0.6}, "PBEsol against r²SCAN+rVV10": {"on_each_member's_sign": {"agree": 3, "disagree": 0}, "on_each_pair's_order": {"agree": 3, "disagree": 0}, "mean_difference": -31.9, "mean_absolute_difference_as_percent_of_the_mean_size": 24.7, "mean_absolute_difference_in_changes_between_members_as_percent_of_their_mean_size": 2.2}, "LDA against r²SCAN+rVV10": {"on_each_member's_sign": {"agree": 3, "disagree": 0}, "on_each_pair's_order": {"agree": 3, "disagree": 0}, "mean_difference": -35.7, "mean_absolute_difference_as_percent_of_the_mean_size": 27.7, "mean_absolute_difference_in_changes_between_members_as_percent_of_their_mean_size": 3.6}, "HSE06 against r²SCAN+rVV10": {"on_each_member's_sign": {"agree": 3, "disagree": 0}, "on_each_pair's_order": {"agree": 3, "disagree": 0}, "mean_difference": -2.1, "mean_absolute_difference_as_percent_of_the_mean_size": 1.6, "mean_absolute_difference_in_changes_between_members_as_percent_of_their_mean_size": 1.4}}}, {"quantity": "the barrier on the lowest free path found, in meV per formula unit", "methods_and_checks": ["DFT, from structures that the learned potential PET-MAD proposed. Each semilocal functional has its own relaxations, and any other method is a single point on those of r²SCAN+rVV10. A barrier is its top over the starting state, so it leaves out the larger climb from any lower structure on the way. On a free path the rows of atoms needn't reverse in step, so its barrier depends on the cell's size. The main method is r²SCAN+rVV10. The other methods have only the saddle that is highest in the main one. Barriers have no measured values. The nearest checks against measurements follow, for r²SCAN+rVV10. The steepest slope of a uniform reversal's energy against its polarisation, in stress-free cells, against alloy films' coercive fields: 4.0 times as large on 9 values (mark 50%). This missed our marks. In clamped AlScN it's 6 times. Films switch by nuclei and moving walls. That slope's relative changes, against those of coercive fields: the changes are 39% off; 12 of 14 go the right way. This met our marks."], "members": [{"member": "AlN", "r²SCAN+rVV10": 82.5, "r²SCAN": 79.7, "PBEsol": 80.0, "LDA": 82.8, "HSE06": 79.8}, {"member": "Al0.75Sc0.25N", "r²SCAN+rVV10": 62.3, "r²SCAN": 60.7, "PBEsol": 57.7, "LDA": 59.0, "HSE06": 58.4}, {"member": "Al0.67Sc0.33N", "note": "Its own record lists a doubt. In LDA no saddle was found near the free path's top, so it has no value there.", "r²SCAN+rVV10": 59.3, "r²SCAN": 59.8, "PBEsol": 49.6, "HSE06": 56.7}], "agreement": {"margin": 2.0, "all methods": {"on_each_member's_sign": {"agree": 3, "disagree": 0}, "on_each_pair's_order": {"agree": 2, "disagree": 0, "too_close_to_tell": 1}}, "r²SCAN against r²SCAN+rVV10": {"on_each_member's_sign": {"agree": 3, "disagree": 0}, "on_each_pair's_order": {"agree": 2, "disagree": 0, "too_close_to_tell": 1}, "mean_difference": -1.3, "mean_absolute_difference_as_percent_of_the_mean_size": 2.4, "mean_absolute_difference_in_changes_between_members_as_percent_of_their_mean_size": 14.2}, "PBEsol against r²SCAN+rVV10": {"on_each_member's_sign": {"agree": 3, "disagree": 0}, "on_each_pair's_order": {"agree": 3, "disagree": 0}, "mean_difference": -5.6, "mean_absolute_difference_as_percent_of_the_mean_size": 8.2, "mean_absolute_difference_in_changes_between_members_as_percent_of_their_mean_size": 31.0}, "HSE06 against r²SCAN+rVV10": {"on_each_member's_sign": {"agree": 3, "disagree": 0}, "on_each_pair's_order": {"agree": 2, "disagree": 0, "too_close_to_tell": 1}, "mean_difference": -3.07, "mean_absolute_difference_as_percent_of_the_mean_size": 4.5, "mean_absolute_difference_in_changes_between_members_as_percent_of_their_mean_size": 5.6}, "LDA against r²SCAN+rVV10": {"on_each_member's_sign": {"agree": 2, "disagree": 0}, "on_each_pair's_order": {"agree": 1, "disagree": 0}, "mean_difference": -1.5, "mean_absolute_difference_as_percent_of_the_mean_size": 2.5, "mean_absolute_difference_in_changes_between_members_as_percent_of_their_mean_size": 17.8}}}, {"quantity": "the polarisation that reverses by the layered hexagonal structure, in μC/cm²", "methods_and_checks": ["DFT, from structures that the learned potential PET-MAD proposed. Each semilocal functional has its own relaxations, and any other method is a single point on those of r²SCAN+rVV10. The nearest checks against measurements follow, for r²SCAN+rVV10. The polarisation, against the remanent one of AlScN, AlBN, AlYN, AlGdN, GaScN and ZnMgO films: 7% off on 15 values (mark 10%); the changes are 37% off; 6 of 6 go the right way. This met our marks."], "members": [{"member": "AlN", "r²SCAN+rVV10": 129.7, "r²SCAN": 129.6, "PBEsol": 128.4, "LDA": 130.4}, {"member": "Al0.75Sc0.25N", "r²SCAN+rVV10": 110.2, "r²SCAN": 110.8, "PBEsol": 108.2, "LDA": 108.9}, {"member": "Al0.67Sc0.33N", "r²SCAN+rVV10": 101.6, "r²SCAN": 103.1, "PBEsol": 98.2, "LDA": 97.5}], "agreement": {"margin": 0.3, "all methods": {"on_each_member's_sign": {"agree": 3, "disagree": 0}, "on_each_pair's_order": {"agree": 3, "disagree": 0}}, "r²SCAN against r²SCAN+rVV10": {"on_each_member's_sign": {"agree": 3, "disagree": 0}, "on_each_pair's_order": {"agree": 3, "disagree": 0}, "mean_difference": 0.667, "mean_absolute_difference_as_percent_of_the_mean_size": 0.6, "mean_absolute_difference_in_changes_between_members_as_percent_of_their_mean_size": 5.7}, "PBEsol against r²SCAN+rVV10": {"on_each_member's_sign": {"agree": 3, "disagree": 0}, "on_each_pair's_order": {"agree": 3, "disagree": 0}, "mean_difference": -2.23, "mean_absolute_difference_as_percent_of_the_mean_size": 2.0, "mean_absolute_difference_in_changes_between_members_as_percent_of_their_mean_size": 7.5}, "LDA against r²SCAN+rVV10": {"on_each_member's_sign": {"agree": 3, "disagree": 0}, "on_each_pair's_order": {"agree": 3, "disagree": 0}, "mean_difference": -1.57, "mean_absolute_difference_as_percent_of_the_mean_size": 1.8, "mean_absolute_difference_in_changes_between_members_as_percent_of_their_mean_size": 17.1}}}]}